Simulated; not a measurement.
{"formula": "Hg2Ni2OF6", "space_group": "Fd-3m", "property": "infrared spectrum", "method": {"name": "r²SCAN+U (U = 2.4 eV on Ni), from the harmonic vibrations at Γ and the Born charges, with those charges from Berry phases, and with the electronic permittivity in HSE06", "program": "dft", "known_error": "In our tests of r²SCAN on 200 measured infrared and Raman lines of 41 crystals, half of the frequencies were within 1.6% and nine in ten within 7%, soft ones worst, but no intensity was compared with a measurement; none of those tests was on a magnet."}, "notes": ["In our tests HSE06's electronic permittivity was 5% below the measured one in MnO, and 7 to 25% below PBEsol+U's in four oxides.", "By symmetry, the optical modes are A1g + Eg + 4T2g, seen in Raman spectra alone; 7T1u, seen in infrared spectra alone; and 3A2u + 3Eu + 2T1g + 4T2u, seen in neither.", "Only a few kinds of bond are examined in naming a mode's motion, so it may also stretch others.", "The magnetic order has less symmetry than the atoms, and the modes are averaged over its domains, so any splitting that it causes is left out.", "The lines are at their harmonic, transverse frequencies. Stability away from Γ wasn't calculated. Intensities are areas, averaged over directions and for a mole of the formula as it's written. A relative one has the largest as 100, and is null where symmetry forbids the line. Only the main shares of the kinetic energy are given.", "The values leave out spin–orbit coupling.", "The remaining notes are on the crystal's structure and ground state.", "In our tests on five chlorides and bromides, the gap in r²SCAN with a U was up to 1.5 eV too narrow. We have tested no fluoride, whose gap may be several eV too narrow.", "With spin–orbit coupling a gap in r²SCAN+U is usually too narrow, so it needn't be nearer the real one than the gap without.", "r²SCAN+U can choose the wrong magnetic order, or give one to a crystal that really has none."], "structure": {"origin_choice": 2, "cell": {"a": 10.363}, "sites": [["Hg", "16c", 0, 0, 0], ["Ni", "16d", 0.5, 0.5, 0.5], ["O", "8a", 0.125, 0.125, 0.125], ["F", "48f", 0.426, 0.125, 0.125]], "relaxed_in": "r²SCAN+U (U = 2.4 eV on Ni)", "starting_structure": "a measured one from the Crystallography Open Database"}, "values": {"infrared_active_lines": 7, "strongest_line_cm-1": 330, "its_intensity_km_per_mol": 1066, "total_intensity_km_per_mol": 2603, "highest_polar_longitudinal_frequency_cm-1": 511, "lines": [{"frequency_cm-1": 59, "symmetry": "T2u", "relative_intensity": null, "raman_active": false, "kinetic_energy": "Hg 98%"}, {"frequency_cm-1": 78, "symmetry": "T1u", "relative_intensity": 6, "raman_active": false, "kinetic_energy": "Hg 61%, Ni 23%"}, {"frequency_cm-1": 79, "symmetry": "Eu", "relative_intensity": null, "raman_active": false, "kinetic_energy": "Hg 88%"}, {"frequency_cm-1": 101, "symmetry": "T1u", "relative_intensity": 6, "raman_active": false, "kinetic_energy": "Hg 68%, Ni 20%"}, {"frequency_cm-1": 148, "symmetry": "T1g", "relative_intensity": null, "raman_active": false, "kinetic_energy": "F 100%"}, {"frequency_cm-1": 156, "symmetry": "T2u", "relative_intensity": null, "raman_active": false, "kinetic_energy": "Ni 64%, F 35%"}, {"frequency_cm-1": 159, "symmetry": "A2u", "relative_intensity": null, "raman_active": false, "kinetic_energy": "Hg 100%"}, {"frequency_cm-1": 174, "symmetry": "Eu", "relative_intensity": null, "raman_active": false, "kinetic_energy": "F 61%, Ni 28%"}, {"frequency_cm-1": 189, "symmetry": "T2g", "relative_intensity": null, "raman_active": true, "kinetic_energy": "F 91%"}, {"frequency_cm-1": 199, "symmetry": "T1u", "relative_intensity": 39, "raman_active": false, "kinetic_energy": "F 53%, Ni 45%"}, {"frequency_cm-1": 216, "symmetry": "Eg", "relative_intensity": null, "raman_active": true, "kinetic_energy": "F 100%"}, {"frequency_cm-1": 226, "symmetry": "T2g", "relative_intensity": null, "raman_active": true, "kinetic_energy": "F 77%, O 23%"}, {"frequency_cm-1": 229, "symmetry": "T1u", "relative_intensity": 0, "raman_active": false, "kinetic_energy": "F 89%"}, {"frequency_cm-1": 233, "symmetry": "T2u", "relative_intensity": null, "raman_active": false, "kinetic_energy": "F 80%, Ni 19%"}, {"frequency_cm-1": 283, "symmetry": "A2u", "relative_intensity": null, "raman_active": false, "kinetic_energy": "Ni 98%"}, {"frequency_cm-1": 301, "symmetry": "A2u", "relative_intensity": null, "raman_active": false, "kinetic_energy": "F 98%"}, {"frequency_cm-1": 330, "symmetry": "T1u", "relative_intensity": 100, "raman_active": false, "kinetic_energy": "Ni 62%, F 30%", "motion": "stretches Ni–F"}, {"frequency_cm-1": 342, "symmetry": "A1g", "relative_intensity": null, "raman_active": true, "kinetic_energy": "F 100%"}, {"frequency_cm-1": 349, "symmetry": "Eu", "relative_intensity": null, "raman_active": false, "kinetic_energy": "Ni 66%, F 34%", "motion": "stretches Ni–F"}, {"frequency_cm-1": 374, "symmetry": "T2g", "relative_intensity": null, "raman_active": true, "kinetic_energy": "O 68%, F 32%"}, {"frequency_cm-1": 389, "symmetry": "T1g", "relative_intensity": null, "raman_active": false, "kinetic_energy": "F 100%", "motion": "stretches Ni–F"}, {"frequency_cm-1": 412, "symmetry": "T1u", "relative_intensity": 13, "raman_active": false, "kinetic_energy": "O 86%"}, {"frequency_cm-1": 456, "symmetry": "T1u", "relative_intensity": 80, "raman_active": false, "kinetic_energy": "F 79%, Ni 19%", "motion": "stretches Ni–F"}, {"frequency_cm-1": 486, "symmetry": "T2u", "relative_intensity": null, "raman_active": false, "kinetic_energy": "F 84%, Ni 16%", "motion": "stretches Ni–F"}, {"frequency_cm-1": 511, "symmetry": "T2g", "relative_intensity": null, "raman_active": true, "kinetic_energy": "F 100%", "motion": "stretches Ni–F"}]}, "ground_state": {"method": "r²SCAN+U", "program": "dft", "energy_above_hull_meV_per_atom": 0, "magnetic_order": "antiferromagnetic"}, "notes_on_the_results": {"notes": ["The Born charges, as means over directions and each element's atoms, are 2.40 for Hg, 2.15 for Ni, −1.73 for O and −1.23 for F. A line's dipole needn't follow from the mean Born charges, since their principal values run from 2.03 to 3.14 for Hg. A flat surface's strongest phonon polariton, at which the permittivity is −1, lies at 495 cm⁻¹, and most of its motion is that of lines of higher frequency than the one at 330 cm⁻¹."]}, "run_times": {"this_property": ["r²SCAN+U finite-difference Γ-point phonons with their ground state (22 atoms, 5×5×5 k-mesh, spin-polarised): 18 min on 16 vCPUs (Intel Xeon).", "r²SCAN+U single point with Berry-phase polarisation, 14 runs (22 atoms, 5×5×5 k-mesh, spin-polarised): 17 s to 1.8 min each on 16 vCPUs (Intel Xeon), summing to 12 min.", "HSE06 single point (22 atoms, 3×3×3 k-mesh, spin-polarised): 55 s on 16 vCPUs (Intel Xeon).", "HSE06 DFPT permittivity and Born charges with their ground state (22 atoms, 3×3×3 k-mesh, further k-points of its own for the field's response, spin-polarised): 19 min on 32 vCPUs (Intel Xeon).", "Together these used 18 vCPU-hours."]}}